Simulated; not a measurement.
{"formula": "K2Sc2ZrTe6", "space_group": "C2/m", "property": "band gap", "method": {"name": "HSE06, without phonons or spin–orbit coupling, but for the values that name the coupling", "program": "dft", "known_error": "In our tests on 150 semiconductors to which it gave 1 to 4 eV, HSE06 missed the measured gap by 0.3 eV on average, and was up to about 1 eV too narrow in ionic ones."}, "notes": ["The change that spin–orbit coupling makes to the gap is from HSE06 made self-consistent with it.", "In our tests on 16 gaps under 4 eV, HSE06 with the coupling was 0.2 eV narrower than measured on average, and it can be 1 eV narrower in an ionic crystal.", "Coordinates of k are in the reciprocal axes of the conventional cell."], "structure": {"cell": {"a": 7.228, "b": 12.514, "c": 8.622, "beta": 106.34}, "sites": [["K", "4g", 0, 0.1664, 0], ["Sc", "4h", 0, 0.3318, 0.5], ["Zr", "2c", 0, 0, 0.5], ["Te", "4i", 0.2677, 0, 0.2996], ["Te", "8j", 0.2357, 0.1642, 0.702]], "relaxed_in": "r²SCAN+rVV10", "starting_structure": "a calculated one from the Alexandria database"}, "values": {"band_gap_eV": 1.0, "gap_type": "indirect", "valence_top_at": "Γ", "conduction_bottom_at": "zone-boundary point k = (0, 1, 0)", "least_direct_gap_eV": 1.52, "least_direct_gap_at": "Γ", "band_gap_with_spin_orbit_eV": 0.66, "least_direct_gap_with_spin_orbit_eV": 1.17}, "ground_state": {"method": "r²SCAN+rVV10", "program": "dft", "energy_above_hull_meV_per_atom": 10, "band_gap_eV": 0.63, "band_gap_with_spin_orbit_eV": 0.33, "magnetic_order": "none"}, "run_times": {"this_property": ["HSE06 single point with band energies (11 atoms, 45 k-points, bands at 7 k-points): 48 s on 16 vCPUs (Intel Xeon).", "HSE06 single point (11 atoms, 12 k-points): 10 s on 16 vCPUs (AMD EPYC).", "HSE06+SOC single point (11 atoms, 12 k-points): 50 s on 16 vCPUs (AMD EPYC).", "Together these used 29 vCPU-minutes."]}}